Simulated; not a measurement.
{"formula": "Sr4Al6O12S", "space_group": "I-43m", "property": "refractive index and optical absorption", "method": {"name": "r²SCAN by independent particles, moved to HSE06's gap, without excitons, local fields, phonons or spin–orbit coupling", "program": "dft", "known_error": "In our tests on 54 crystals with direct gaps over 1.2 eV, it missed the refractive index measured below the gap by 3% on average, while Abbe numbers were about a quarter too high, and absorption near the edge was often only half the measured."}, "notes": ["The remaining notes are on the crystal's structure and ground state.", "The gap in r²SCAN is typically 20 to 30% too narrow, by our tests."], "structure": {"cell": {"a": 9.273}, "sites": [["Sr", "8c", 0.1848, 0.1848, 0.1848], ["Al", "12d", 0.25, 0.5, 0], ["O", "24g", 0.1522, 0.1522, 0.4474], ["S", "2a", 0, 0, 0]], "relaxed_in": "r²SCAN", "starting_structure": "a calculated one from the Materials Project"}, "values": {"refractive_index_at_long_wavelengths": 1.64, "electronic_permittivity": 2.68, "refractive_index_at_589_nm": 1.66, "abbe_number": 36, "onset_of_direct_absorption_at_1_per_μm_eV": 4.49, "onset_above_band_gap_eV": 0.04, "onset_of_direct_absorption_at_10_per_μm_eV": 5.76, "direct_absorption_at_589_nm_per_μm": 0, "efficiency_of_an_ideal_solar_cell_0.5_μm_thick_by_direct_absorption_percent": 0.0}, "ground_state": {"method": "r²SCAN", "program": "dft", "energy_above_hull_meV_per_atom": 9, "magnetic_order": "none"}, "notes_on_the_results": {"notes": ["Every transition is moved up by 0.68 eV, which makes the least direct gap 4.46 eV, as in HSE06. That is also its band gap.", "The transition across r²SCAN's least direct gap, at Γ, is allowed: its Kane energy 2|p|²/m is 1.6 eV, as a mean over polarisations. That is summed over the 3 transitions within about 0.03 eV of the lowest.", "Up to 11 eV, the mean ε₂, smoothed, has 5 peaks, of which the lowest in energy and the most prominent are 0.64 at 5.8 eV, 4.4 at 6.5 eV, 1.9 at 8.6 eV and 3.1 at 9.4 eV.", "The onsets share the error of HSE06's gap. In our tests on crystals other than halides to which it gave 4 to 6 eV, HSE06 missed 14 measured band gaps by 0.4 eV on average, nearly always too narrow, and 28 edges of absorption by as much, either way."]}, "run_times": {"this_property": ["HSE06 single point with band energies (23 atoms, 3×3×3 k-mesh, bands at 1 k-point): 51 s on 16 vCPUs (AMD EPYC).", "r²SCAN single point with independent-particle optics, 2 runs (23 atoms, 4×4×4 k-mesh): 17 s (1 k-point for the optics, 64 empty bands) and 3.0 min (100 empty bands) on 4 vCPUs (AMD EPYC).", "Together these used 27 vCPU-minutes."]}}